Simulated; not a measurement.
{"formula": "PbBiS2F", "space_group": "P4/nmm", "property": "refractive index and optical absorption", "method": {"name": "r²SCAN with spin–orbit coupling, by independent particles, with the shift that would give HSE06's gap without the coupling, and without excitons, local fields or phonons", "program": "dft", "known_error": "In our tests it missed 15 measured gaps of compounds of Tl, Pb or Bi by 0.4 eV on average, mostly too low, and eight refractive indices were 4% too high."}, "notes": ["Each transition is smeared by 0.1 eV, which limits how well an onset is placed.", "Local fields would lower the index and the absorption most for light polarised perpendicular to its layers. In our tests on four layered semiconductors, that index less the one within the layers was 0.2 to 0.6 too high, so a large birefringence may be half the real one, and a small one many times too small or of the wrong sign.", "In our tests on five halides of Tl or Pb, HSE06's gap with the coupling was 0.4 to 1.0 eV narrower than the measured one.", "The remaining notes are on the crystal's structure and ground state.", "The ground state's two gaps alone don't show whether spin–orbit coupling has inverted the bands.", "Without spin–orbit coupling, the gap in r²SCAN+rVV10 of a compound of Pb, Bi or Po can be far wider than the real one, as it is in PbTe and Bi₂Te₃.", "With spin–orbit coupling a gap in r²SCAN+rVV10 is usually too narrow, unless the bands are inverted, so it needn't be nearer the real one than the gap without."], "values": {"refractive_index_at_long_wavelengths": 3.85, "electronic_permittivity": 14.9, "refractive_index_at_589_nm": 4.19, "refractive_index_at_589_nm_by_polarisation": {"across c": 4.65, "along c": 3.25}, "birefringence_at_long_wavelengths": 1.316, "birefringence_at_589_nm": 1.401, "abbe_number": null, "onset_of_direct_absorption_at_1_per_μm_eV": 0.84, "onset_above_band_gap_eV": 0.0, "onset_of_direct_absorption_at_10_per_μm_eV": 1.41, "direct_absorption_at_589_nm_per_μm": 50, "efficiency_of_an_ideal_solar_cell_0.5_μm_thick_by_direct_absorption_percent": 26.8}, "structure": {"origin_choice": 2, "cell": {"a": 4.025, "c": 13.87}, "sites": [["Pb", "2c", 0.25, 0.25, 0.1103], ["Bi", "2c", 0.25, 0.25, 0.6299], ["S", "2c", 0.25, 0.25, 0.3903], ["S", "2c", 0.25, 0.25, 0.8096], ["F", "2a", 0.75, 0.25, 0]], "relaxed_in": "r²SCAN+rVV10", "starting_structure": "a calculated one, made by putting other elements into a structure from the Materials Project or the Crystallography Open Database and relaxing it with the learned potential PET-OMat"}, "ground_state": {"method": "r²SCAN+rVV10", "program": "dft", "energy_above_hull_meV_per_atom": 5, "magnetic_order": "none"}, "notes_on_the_results": {"notes": ["Every transition is moved up by 0.20 eV, which without the coupling would make the least direct gap 1.47 eV, as in HSE06. The coupling narrows r²SCAN's least direct gap by 0.63 eV, to 0.64 eV, which the shift makes 0.84 eV. It narrows r²SCAN's band gap by 0.62 eV, and the same change turns the 1.46 eV in HSE06 into 0.84 eV.", "Some polarisation reaches 1 per μm at 0.84 eV, and at 1.20 eV all of them do, a spread of 0.36 eV. By axis, it is first reached at 0.84 eV across c and 1.20 eV along c.", "Up to 8 eV, the mean ε₂, smoothed by 0.1 eV, has peaks of 18 at 2.1 eV and 9.3 at 4.6 eV.", "Light of 589 nm lies above the direct gap, so the index there is the real part of a complex one, which we haven't tested and which can change fast with the wavelength. The mean index doesn't rise from 656 nm to 486, where it is 4.64 and 3.02, so it has no Abbe number.", "Sunlight (AM1.5G) offers 52.5 mA/cm² above the band gap of 0.84 eV, of which a film 500 nm thick on a mirror, with no reflection at its front, absorbs 52.5. With only the radiative loss of a perfect absorber with that gap, a film's efficiency would be 26.8%.", "Without the coupling, by the same functional and shift, absorption would reach 1 per μm at 1.47 eV, which is 0.01 eV above its band gap of 1.46 eV; the spread between polarisations would be 0.22 eV; at 589 nm the absorption would be 28 per μm and the index 4.64; a film's efficiency would be 31.8%."]}, "run_times": {"this_property": ["r²SCAN single point, 2 runs (10 atoms): 4 s (36 k-points) and 9 s (243 k-points) on 4 vCPUs (Intel Xeon).", "r²SCAN single point with band energies, 4 runs (10 atoms, 36 k-points): from 10 s (bands at 41 k-points) to 25 s (bands at 43 k-points) on 4 vCPUs (Intel Xeon), summing to 63 s.", "HSE06 single point with band energies (10 atoms, 98 k-points, bands at 5 k-points): 21 s on 16 vCPUs (AMD EPYC).", "r²SCAN+SOC single point with band energies (10 atoms, 36 k-points, with a search for the band edges over many further k-points): 8 s on 16 vCPUs (Intel Xeon).", "r²SCAN+SOC single point with independent-particle optics (10 atoms, 128 k-points, 8,192-point k-mesh for the optics, 182 bands): 6.8 min on 16 vCPUs (AMD EPYC).", "r²SCAN single point with independent-particle optics (10 atoms, 128 k-points, 8,192-point k-mesh for the optics, 91 bands): 79 s on 16 vCPUs (Intel Xeon).", "r²SCAN single point with independent-particle optics (10 atoms, 72 k-points, 36-point k-mesh for the optics, 91 bands, k·p interpolation between the k-points): 57 s on 4 vCPUs (Intel Xeon).", "Together these used 2.5 vCPU-hours."]}}